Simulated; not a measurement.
{"formula": "La2GdMg3Pt2Au", "space_group": "Amm2", "property": "magnetic ground state among collinear orders", "method": {"name": "r²SCAN", "program": "dft", "known_error": "On compounds whose moments are Gd's in our tests, it told rightly whether a magnet has a net moment or is an antiferromagnet in 74 of 88, and gave a net moment to 14 of the 68 antiferromagnets. Its competing phases and elements may have used any of our builds. Put on one zero, their energies agreed within 0.13 meV per atom in nine of ten, but about one magnetic run in fifty ended in another state."}, "notes": ["The moments are spins alone, and a site's is that within a sphere whose radius is about 0.4 of its atom's shortest bond.", "The values with spin–orbit coupling rest on a further run, with no atom moved and the spins started along c. All the others leave it out.", "r²SCAN can choose the wrong magnetic order in a metal."], "caution": "Some of these results are doubtful; see the notes after them.", "structure": {"cell": {"a": 4.128, "b": 13.334, "c": 7.626}, "sites": [["La", "4d", 0, 0.2106, 0], ["Gd", "2a", 0, 0, 0.3728], ["Mg", "2b", 0.5, 0, 0.0362], ["Mg", "4e", 0.5, 0.1181, 0.6646], ["Pt", "4e", 0.5, 0.1627, 0.2915], ["Au", "2a", 0, 0, 0.7843]], "relaxed_in": "r²SCAN", "starting_structure": "a calculated one from the Open Quantum Materials Database"}, "values": {"magnetic_order": "antiferromagnetic", "kind_of_order_is_decided_in_this_method": true, "net_moment_μB_per_formula_unit": 0.0, "site_moments_μB": {"Gd": [7.16, -7.16]}, "with_spin_orbit": {"sizes_of_spin_moments_μB": {"Gd": 7.12}}, "without_it_on_the_same_k_points": {"sizes_of_spin_moments_μB": {"Gd": 7.15}}, "list_of_orders": [{"order": "the ground state's order (spins opposed in all of the Gd–Gd pairs at 4.13 Å, all at 7.63 Å and half at 7.68 Å)", "energy_meV_per_magnetic_atom": -16.4}, {"order": "spins opposed in all of the Gd–Gd pairs at 4.13 Å, none at 7.63 Å and none at 7.68 Å", "energy_meV_per_magnetic_atom": -9.1}, {"order": "spins opposed in all of the Gd–Gd pairs at 4.13 Å, none at 7.63 Å and all at 7.68 Å", "energy_meV_per_magnetic_atom": -2.3}, {"order": "spins opposed in none of the Gd–Gd pairs at 4.13 Å, all at 7.63 Å and half at 7.68 Å", "energy_meV_per_magnetic_atom": -1.2}, {"order": "parallel spins", "energy_meV_per_magnetic_atom": 0}]}, "ground_state": {"method": "r²SCAN", "program": "dft", "energy_above_hull_meV_per_atom": 5}, "notes_on_the_results": {"notes": ["By their coarse meshes of k-points, the list's energies can be several meV off.", "Spins are opposed in all of the Gd–Gd pairs at 4.13 Å. The spins form alternating (111) layers, 3.5 Å apart.", "This is the lowest state found from six collinear starts. The list's distances and energies, per Gd, are from rougher runs with fewer k-points, on the structure relaxed from parallel spins. With the full k-points, and relaxed only where that promised a gain, this state lies 20 meV per Gd below parallel spins. Relaxing this order promised next to no gain, so its structure is the one to which the parallel start relaxed. The list leaves out further states, from +5.2 up."]}}